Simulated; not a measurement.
{"formula": "Ti2NbN3", "space_group": "Immm", "property": "Bader charges", "method": {"name": "r²SCAN, with Bader's analysis of the density", "program": "our DFT code", "known_error": "In our tests on over 100 crystals, our DFT code's and VASP's mean charges of an element differed by 0.01 e in the median, and by about 0.3 e at most, in perchlorates, where our DFT code's match a calculation with all the electrons."}, "notes": ["A Bader charge is not an oxidation state: in a salt it's usually smaller, and in an alloy it also counts how the atoms share the space.", "Our own script averages the atoms' charges, and gives any maximum of the density on a bond between two like atoms of a non-metal or metalloid to those atoms.", "Electrons between the atoms, as in an electride, count as an atom's unless the density has a maximum there."], "structure": {"cell": {"a": 3.028, "b": 4.295, "c": 9.146}, "sites": [["Ti", "4i", 0, 0, 0.3352], ["Nb", "2a", 0, 0, 0], ["N", "2d", 0.5, 0, 0.5], ["N", "4j", 0.5, 0, 0.1752]], "relaxed_in": "r²SCAN", "starting_structure": "a calculated one from the Alexandria database"}, "values": {"mean_charges_e": {"Ti": 1.82, "Nb": 1.86, "N": -1.83}, "mean_basin_volumes_Å3": {"Ti": 7.8, "Nb": 10.8, "N": 11.0}}, "ground_state": {"method": "r²SCAN", "program": "our DFT code", "energy_above_hull_meV_per_atom": 67, "magnetic_order": "none"}, "run_times": {"this_property": ["Our DFT code, r²SCAN single point with Bader charges (6 atoms, 1,536 k-points): 19 s on 4 vCPUs (Intel Xeon)."]}}